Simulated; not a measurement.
{"formula": "YFeO3", "space_group": "Pnma", "property": "pair of antisites", "of": {"defect": "Fe and Y on each other's sites", "charge": 0}, "method": {"name": "r²SCAN+U (U = 2.5 eV on Fe) supercell, relaxed in a fixed cell", "program": "dft", "known_error": "It wasn't checked against measurement; in our tests larger cells changed it by up to 0.52 eV, and may change it by more where the two atoms aren't neighbours or leave their sites."}, "notes": ["Two nearby atoms of unlike elements, from among Fe and Y, were exchanged in an antiferromagnetic supercell of 80 atoms that repeats every 10.6 Å, and all atoms were relaxed in the fixed cell.", "Only the neutral defect was calculated, though in a crystal with a gap a charged one may cost less.", "The remaining notes are on the crystal's structure and ground state.", "In our tests on oxides, the gap in r²SCAN with a U missed measured ones by 0.5 eV on average, and was about as often too wide as too narrow.", "r²SCAN+U can choose the wrong magnetic order, or give one to a crystal that really has none."], "caution": "Some of these results are doubtful; see the notes after them.", "values": {"energy_to_exchange_two_nearby_atoms_eV": 2.59}, "structure": {"cell": {"a": 5.602, "b": 7.628, "c": 5.286}, "sites": [["Y", "4c", 0.0687, 0.25, 0.4811], ["Fe", "4a", 0, 0, 0], ["O", "4c", 0.459, 0.25, 0.6128], ["O", "8d", 0.1958, 0.558, 0.6929]], "relaxed_in": "r²SCAN+U (U = 2.5 eV on Fe)", "starting_structure": "a measured one from the Crystallography Open Database"}, "ground_state": {"method": "r²SCAN+U", "program": "dft", "energy_above_hull_meV_per_atom": 0, "magnetic_order": "antiferromagnetic"}, "notes_on_the_results": {"notes": ["The cheapest pair is Fe–Y (3.08 Å), whose exchange takes 2.59 eV.", "The mean distance to the atoms that were nearest to each site goes from 2.02 to 2.19 Å with Y on Fe's site (6 O) and from 2.34 to 2.34 Å with Fe on Y's site (6 O, which end at 1.88 to 3.20 Å). Those atoms are each site's nearest before the swap, and needn't be so afterwards. The only distance that shortens by 0.4 Å or more, to under 3.6 Å, is O–O, from 3.15 to 2.73 Å.", "The exchanged atoms' moments: Fe +3.8 μB, against +3.9 on its own site. Each is counted in a sphere whose size follows the atom's shortest bond, so part of a change can come from that. The crystal's gap in r²SCAN+U is 2.69 eV, and the swap leaves 2.0 empty states in it, about 2.2 eV above the valence band. Further empty levels lie down to about 0.2 eV under the conduction band.", "With a U, electrons can settle in several states. Those beside the swap weren't fully searched, and no start moved an electron between atoms, so a lower state may have been missed.", "A learned potential (PET-OMat) gave DFT its first guesses, and found no other low minimum by pushing the atoms around this pair, leaving aside any in which it goes back. Also relaxed: Fe–Y (3.20 Å), 0.09 eV higher; Fe–Y (3.36 Å), 0.13 eV higher."]}, "run_times": {"this_property": ["The learned potential PET-OMat, relaxations of a supercell with an antisite pair (80 atoms, 3 defect positions): 46 s on 16 vCPUs (AMD EPYC).", "r²SCAN+U relaxation in a fixed cell, 4 runs (80 atoms, 8 k-points, spin-polarised, 5 steps): 48 to 98 s each on 16 vCPUs, summing to 5.0 min.", "r²SCAN+U single point, 7 runs (spin-polarised): from 12 s (20 atoms, 64 k-points) to 2.0 min (80 atoms, 16 k-points) on 16 vCPUs, summing to 6.9 min.", "r²SCAN+U single point (20 atoms, 32 k-points, spin-polarised): 21 s on 4 vCPUs (AMD EPYC).", "Together these used 3.4 vCPU-hours.", "Its runs, timed or not, include those on the perfect crystal."]}}